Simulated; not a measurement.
{"formula": "HfTaMnRu", "space_group": "P4mm", "property": "plasma frequency and Fermi velocity", "method": {"name": "r²SCAN", "program": "The DFT code and BoltzTraP2 26.3.1", "known_error": "In our tests on 28 metals, its plasma frequencies missed the measured ones by 13% in the median and were mostly too high, most of all in the magnets Fe and FeSn, at 1.7 and 2.6 times the measured."}, "notes": ["BoltzTraP2 interpolated the bands from 13950 irreducible k-points. The sums over the Fermi surface are at 300 K, without spin–orbit coupling. The plasma frequency is Drude's, unscreened. All electrons are taken to have one mean free path λ, which isn't calculated. Correlations that make electrons heavier are left out."], "values": {"plasma_frequency_eV": 3.5, "rms_fermi_velocity_1e5_m_per_s": 5.94, "resistivity_times_mean_free_path_1e-16_ohm_m2": 26.1, "lowest_plasma_frequency_eV": 3.12, "highest_plasma_frequency_eV": 3.67, "resistivity_times_mean_free_path_along_best_axis_1e-16_ohm_m2": 24.2, "resistivity_times_mean_free_path_along_worst_axis_1e-16_ohm_m2": 30.8}, "structure": {"cell": {"a": 3.135, "c": 6.318}, "sites": [["Hf", "1a", 0, 0, 0], ["Ta", "1a", 0, 0, 0.4826], ["Mn", "1b", 0.5, 0.5, 0.2547], ["Ru", "1b", 0.5, 0.5, 0.7342]], "relaxed_in": "r²SCAN", "starting_structure": "a calculated one from the Alexandria database"}, "ground_state": {"method": "r²SCAN", "program": "dft", "energy_above_hull_meV_per_atom": 91, "magnetic_order": "none"}, "notes_on_the_results": {"notes": ["The plasma frequency is 3.67 eV in the ab plane and 3.12 along c, with a root mean square of 3.50. On their own k-mesh, these sums have 0.21 states per eV and atom at the Fermi level.", "The resistivity times λ is 24.2 × 10⁻¹⁶ Ω m² in the ab plane and 30.8 along c, with a harmonic mean of 26.1."]}, "run_times": {"this_property": ["r²SCAN single point with band energies, 8 runs (4 atoms, 810 k-points): from 15 s (bands at 726 k-points) to 43 s (bands at 320 k-points) on 4 vCPUs (Intel Xeon), summing to 3.7 min.", "r²SCAN single point with band energies, 9 runs (4 atoms, 810 k-points): from 17 s to 36 s (both of those: bands at 2,325 k-points) on 16 vCPUs, summing to 3.4 min.", "BoltzTraP2, band interpolation and Boltzmann transport, 4 runs (4 atoms, 3 bands): from 6 s (126 irreducible k-points) to 24 s (1,903 irreducible k-points) on 4 vCPUs (Intel Xeon), summing to 44 s.", "BoltzTraP2, band interpolation and Boltzmann transport, 2 runs (4 atoms, 3 bands): 2.0 min (5,093 irreducible k-points) and 22 min (13,950 irreducible k-points) on 32 vCPUs (Intel Xeon).", "Together these used 14 vCPU-hours."]}}